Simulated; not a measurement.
{"formula": "Ag2InAlTe4", "space_group": "I-4", "property": "point defect", "of": {"defect": "Sr on Ag's site", "site": ["Ag", "2c", 0, 0.5, 0.25]}, "method": {"name": "r²SCAN+rVV10 supercell at one k-point, searched from several starting structures in PBEsol, corrected for its size, and set against HSE06's band edges", "program": "VASP 6.6.1, with our DFT code for the band edges and the permittivity, and pydefect 0.10.1 for the correction", "known_error": "Twenty donors' levels were 0.15 eV from measured ones on average, but the seven deeper than 0.1 eV were 0.4 off and the worst 1.4; formation energies were 0.5 eV off for Schottky and Frenkel pairs, nearly all in halides, and a like calculation of neutral oxygen vacancies was 0.8 eV off."}, "notes": ["Charges from +1 to −3 were calculated, in a supercell of 48 atoms whose images lie 11.9 Å apart. There, at one mean-value k-point, away from Γ, VASP relaxed 18 defect structures with PBEsol, and then, with r²SCAN+rVV10, the best at each charge that the defect held. A relaxation stops, often at its first step in the second functional, once it is predicted to gain under 4 meV more in the first or 8 meV in the second, and that gain is counted. One that runs out of steps may have up to 50 meV left. The size correction (after Kumagai and Oba) uses a static permittivity of 10.6 to 10.9 by axis. Of two sites it is on the one that is lowest at a charge of +1, by 0.13 eV in PBEsol. Its other charges were started only there, and on another site its levels may differ.", "Only the nearest neighbours are listed, so longer bonds may be left out.", "The remaining notes are on the crystal's structure and ground state.", "r²SCAN+rVV10 puts Cu's and Ag's filled d levels too high, so such a compound's gap is typically 0.6 to 1.1 eV too narrow, and can close.", "With spin–orbit coupling a gap in r²SCAN+rVV10 is usually too narrow, so it needn't be nearer the real one than the gap without."], "caution": "Some of these results are doubtful; see the notes after them.", "values": {"stable_charges": null, "transition_levels": null, "formation_energy_with_fermi_level_at_valence_band_top_eV": null, "formation_energy_with_fermi_level_in_mid_gap_eV": null}, "structure": {"cell": {"a": 6.407, "c": 12.401}, "sites": [["Ag", "2a", 0, 0, 0], ["Ag", "2c", 0, 0.5, 0.25], ["In", "2b", 0, 0, 0.5], ["Al", "2d", 0, 0.5, 0.75], ["Te", "8g", 0.2374, 0.2584, 0.8693]], "relaxed_in": "r²SCAN+rVV10", "starting_structure": "a calculated one, made by putting other elements into a structure from the Materials Project or the Crystallography Open Database and relaxing it with the learned potential PET-OMat"}, "ground_state": {"method": "r²SCAN+rVV10", "program": "our DFT code", "energy_above_hull_meV_per_atom": 0, "magnetic_order": "none"}, "notes_on_the_results": {"notes": ["The band edges are HSE06's, by our DFT code, 1.5 eV apart. Aligned by the mean electrostatic potential, HSE06's valence-band top lies 0.29 eV below r²SCAN+rVV10's, and its conduction-band bottom 0.15 eV above r²SCAN+rVV10's, whose gap is 1.08 eV with the supercell's settings. These values leave out spin–orbit coupling, which narrows the ground state's gap by 0.18 eV. Unless it is said below, a deep level stays put while those edges move, so its depth changes by that edge's shift.", "The defect's levels aren't settled, since at a charge of −1, −2 and −3 the whole cell rearranged. Started from the same rearrangement, the perfect supercell gains nothing that matters in PBEsol, so the rearrangement is the defect's own, and reaches too far for this cell.", "The study goes on without counting those runs of the defect, so none of the numbers below is settled. That leaves no calculated state at a charge of −2 and −3, though one there may be stable. It may lie far lower, so any formation energy below may be far too high, and any charge beyond those that were calculated is a guess. As the Fermi level rises through the gap, the defect's charge goes from +1 to 0. (+1/0) is shallow: no deeper state of its electron was found, and a hydrogen-like model with a calculated band mass of 0.13 free-electron masses binds it by roughly 0.016 eV.", "At a charge of +1, it has 4 Te at 3.12 Å, where Ag had 4 Te at 2.79 Å.", "Formation energy, not settled: 1.51 eV with the Fermi level in mid-gap (0.75 eV at the valence-band top and 2.26 eV at the conduction-band bottom), under the conditions of growth that favour the defect most, with chemical potentials, counted from the elements at 0 K, of −3.81 eV for Sr and 0.00 eV for Ag, in equilibrium with elemental Ag, solid AgInTe₂ from the Materials Project and solid SrAl₂Te₄ (structure by analogy).", "At a charge of −1, −2 and −3 at least one starting structure didn't settle, or rearranged the whole cell, and is left out.", "These further numbers aren't settled. States at a charge of −1, −2 and −3 aren't counted, since the whole cell rearranged. If they are counted, then by r²SCAN+rVV10's own states, at +1, 0, −1, −2 and −3, (+1/−1) lies 0.20 eV below the conduction-band bottom, the uncounted state at a charge of −2 misses being stable by 0.68 eV and the uncounted state at a charge of −3 misses being stable by 1.12 eV."]}, "run_times": {"this_property": ["Our DFT code, r²SCAN single point, 2 runs (8 atoms): 15 s (36 k-points) and 30 s (144 k-points) on 4 vCPUs (Intel Xeon).", "Our DFT code, r²SCAN single point with band energies, 3 runs (8 atoms): from 8 s (36 k-points, bands at 3 k-points) to 37 s (36 k-points, bands at 49 k-points) on 4 vCPUs, summing to 64 s.", "Our DFT code, HSE06 single point with band energies (8 atoms, 75 k-points, bands at 3 k-points): 99 s on 16 vCPUs (AMD EPYC).", "Our DFT code, r²SCAN DFPT Γ-point phonons, permittivity and Born charges with their ground state (8 atoms, 5×5×5 k-mesh, 7×7×7 k-mesh for the density and further k-points of its own for the field's response): 2.3 min on 16 vCPUs (AMD EPYC).", "pydefect, finite-size charge corrections, 25 runs: 2 to 4 s each on 4 vCPUs, summing to 70 s.", "Its runs, timed or not, include those on the perfect crystal, and any on an element, but not those behind its hull of competing phases."]}}